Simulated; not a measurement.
{"formula": "YPt3", "space_group": "Pm-3m", "property": "relaxed structure and ground state", "method": {"name": "rVV10", "program": "VASP 6.6.1", "in_general": "The crystal is relaxed with density functional theory in VASP, a plane-wave PAW code, using rVV10, a nonlocal van der Waals functional, with spin. DFT starts from a learned potential's guess (PET-MAD or PET-OMat) where that lies near the starting structure, and from the starting structure too where the guess goes far. A few collinear magnetic orders are tried wherever a moment survives, and the relaxation keeps the starting symmetry unless such an order lowers it. All this is at 0 K, for perfectly ordered crystals, without zero-point energy, spin–orbit coupling or a Hubbard U. VASP gives the energies, forces and stresses, and our own optimiser moves the atoms and the cell, with the stress corrected for the finite cutoff."}, "values": {"volume_Å3_per_atom": 18.1, "density_g_per_cm3": 15.46, "formation_energy_eV_per_atom": -1.005, "band_gap_eV": 0.0, "magnetic_order": "none"}, "structure": {"cell": {"a": 4.168}, "sites": [["Y", "1a", 0, 0, 0], ["Pt", "3c", 0, 0.5, 0.5]], "relaxed_in": "rVV10", "starting_structure": "a measured one from the Crystallography Open Database", "before_relaxation": {"space_group": "Pm-3m", "cell": {"a": 4.069}, "sites": [["Y", "1a", 0, 0, 0], ["Pt", "3c", 0, 0.5, 0.5]]}}, "measured": ["Measured at an unlisted temperature: a = 4.069 Å (Erdmann and Keller, Journal of Solid State Chemistry 7, 40, 1973; COD 1537937). The relaxed volume is 7.5% larger."], "notes_on_the_results": {"notes": ["Relaxed YPt₃: space group Pm-3m, 4 atoms in the primitive cell, 18.10 Å³ per atom, 15.46 g/cm³", "Neighbours: Y has 12 Pt at 2.95 Å [cuboctahedron]. Pt has 4 Y at 2.95 Å and 8 Pt at 2.95 Å [cuboctahedron].", "Formation energy: −1.005 eV per atom, from hcp Y (space group P6_3/mmc) and fcc Pt (space group Fm-3m).", "Magnetism: no moments. No lower state came from starting with parallel or opposed spins.", "Band gap (rVV10): none, so it is a metal. The density of states at the Fermi level, averaged over about 0.1 eV, is 0.82 per eV per atom."]}, "run_times": {"this_calculation": ["VASP, rVV10 single point, 9 runs (light settings): from 33 s (4 atoms, 500 k-points, spin-polarised) to 6.1 min (4 atoms, 54 k-points, spin-polarised) on 16 vCPUs, summing to 22 min.", "The learned potential PET-OMat, finite-difference Hessian to precondition DFT's relaxation, 2 runs (4 atoms): 9 to 11 s each on 4 vCPUs (AMD EPYC).", "VASP, rVV10 relaxation, 2 runs (4 atoms, 3 steps): 69 s (256 k-points) and 2.0 min (1,458 k-points) on 16 vCPUs.", "VASP, rVV10 single point, with its SCF unconverged, 2 runs (4 atoms, 432 k-points, light settings): 4.8 to 4.9 min each on 16 vCPUs (AMD EPYC).", "VASP, check of an input that wasn't run, unfinished: 2 s on 16 vCPUs (AMD EPYC).", "VASP, rVV10 single point with band energies (4 atoms, 686 k-points, bands at 78 k-points): 49 s on 16 vCPUs (AMD EPYC).", "Together these used 9.5 vCPU-hours."]}}